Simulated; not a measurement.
{"formula": "YMoN3", "space_group": "P2_1/m", "property": "effective masses", "method": {"name": "r²SCAN without spin–orbit coupling or phonons, as the bare bands' conductivity masses, averaged over each edge's carriers at 300 K", "program": "The DFT code and BoltzTraP2 26.3.1", "known_error": "In our tests against HSE06 with spin–orbit coupling, r²SCAN's mean masses were 8% off for the electrons of 12 semiconductors and 13% off for the holes of nine, which were mostly too light."}, "notes": ["A carrier's mass is the harmonic mean over directions.", "The distance to the next band is the least at one k-point, among the states within 0.1 eV of the edge.", "Coordinates of k are in the reciprocal axes of the conventional cell.", "The remaining notes are on the crystal's structure and ground state.", "The gap in r²SCAN is typically 20 to 30% too narrow, by our tests."], "structure": {"cell": {"a": 5.703, "b": 3.632, "c": 7.932, "beta": 109.13}, "sites": [["Y", "2e", 0.1997, 0.25, 0.3981], ["Mo", "2e", 0.3888, 0.25, 0.8177], ["N", "2e", 0.0751, 0.25, 0.652], ["N", "2e", 0.5641, 0.25, 0.6635], ["N", "2e", 0.6295, 0.25, 0.0923]], "relaxed_in": "r²SCAN", "starting_structure": "a calculated one from the Alexandria database"}, "values": {"electron_mass_mₑ": 0.66, "electron_masses_by_direction_mₑ": {"along b": 0.43, "at 6° from [10−1]": 0.68, "at 13° from [101]": 1.4}, "electron_density_of_states_mass_mₑ": 0.71, "effective_density_of_conduction_states_at_300_K_per_cm3": 1.5e+19, "conduction_bottom_at": "Γ", "distance_to_the_next_conduction_band_eV": 0.73, "hole_mass_mₑ": 1.3, "hole_masses_by_direction_mₑ": {"along b": 0.91, "at 17° from [101]": 1.1, "at 3° from [10−1]": 4.7}, "hole_density_of_states_mass_mₑ": 3.3, "effective_density_of_valence_states_at_300_K_per_cm3": 1.5e+20, "valence_top_at": "near k = (0.46, 0.22, 0.03)", "distance_to_the_next_valence_band_eV": 0.43}, "ground_state": {"method": "r²SCAN", "program": "dft", "energy_above_hull_meV_per_atom": 51, "magnetic_order": "none"}, "notes_on_the_results": {"notes": ["The remaining notes are on the crystal's structure and ground state.", "The crystal lies 51 meV per atom above another structure of this formula, one from the Materials Project in space group C2/c."]}, "run_times": {"this_property": ["r²SCAN single point with band energies, 2 runs (10 atoms, 60 k-points): 6 s (bands at 1 k-point) and 12 s (bands at 98 k-points) on 4 vCPUs (AMD EPYC).", "r²SCAN single point with band energies, 4 runs (10 atoms, 60 k-points): from 8 s to 10 s (both of those: bands at 320 k-points) on 16 vCPUs (AMD EPYC), summing to 38 s.", "BoltzTraP2, band interpolation and Boltzmann transport (10 atoms, 3 bands, 614 irreducible k-points): 9 s on 4 vCPUs (AMD EPYC).", "Together these used 12 vCPU-minutes."]}}